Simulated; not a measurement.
{"series": "Quadrupole couplings: added H atoms in amorphous In–Ga–Zn oxides with Ga:Zn = 1:1", "what_changes": "In's share of the cations, and the rate of cooling where the members' names differ in it", "about": "These values are gathered from the members' own records, and the series may have further members that aren't given here. A pair of members is compared in the methods that have both. The methods disagree on it if two put it in opposite orders, each by more than any stated margin, and it's otherwise too close to tell if one is within that margin. Signs are counted likewise. A percentage is null where the mean size is within the margin. Agreement between methods doesn't show that they're right.", "quantities": [{"quantity": "the mean over a film of the size of ²H's C_Q at a hydroxyl's H at charge +1, in MHz", "methods_and_checks": ["Plane-wave PAW DFT in VASP 6.6.1, with the potentials In_d, Ga_d_GW, Zn, O and H, at 450 eV, in a periodic amorphous cell of about 72 metal atoms, made self-consistent at the one k-point (¼, ¼, ¼). Each run begins with a rough one in PBEsol, which in a charged cell gives a BRMIX warning, as it starts from neutral atoms. Every run is a single point at a structure that r²SCAN relaxed in our DFT code, in a cell that a learned potential had quenched. A defect's structure is a minimum from a search about one site. It needn't be the lowest there, nor its charge the stable one. The cell has one defect for about 100 O, and a uniform background cancels any charge. Its O are matched to the perfect film's by the least movement, which also names any vacant site, and a distance from the defect is from the nearest of that site and its H. r²SCAN and LAK are meta-GGAs, and HSE06 is a screened hybrid. A quadrupole coupling, as NMR sees it, is C_Q = eQV_zz/h, where V_zz is the largest principal value in size of the electric field gradient at the nucleus, with the atoms at rest and no spin. η is that tensor's asymmetry, from 0 to 1, and near 1 the sign of C_Q means little. Q is 2.85783 for ²H, −25.58 for ¹⁷O, 772 for ¹¹⁵In, 107 for ⁷¹Ga and 122 for ⁶⁷Zn, in mb (Pyykkö, Mol. Phys. 116, 1328, 2018), the last good to 8%. The cores are frozen, so their polarisation is left out. The atoms described are any H, any hydroxyl's O, the nearest metal to any H on metal and, where electrons are trapped, the nearby metal or pair of metals whose spheres gain most s electrons in r²SCAN. Beside an H, those must also match the metals that hold the electrons in our DFT code. If that leaves no O or no metal, the most changed one is added, which is that within 4 Å whose 1s level the defect moves most, up or down. In, Ga and Zn count as bonded to O within 2.65, 2.35 and 2.5 Å, and to H within 2.45, 2.2 and 2.25, and H to O within 1.3. Against PySCF's r²SCAN with all electrons in 11 small molecules, the gradients at In, Ga and Zn were on average 10 to 12% too small with the usual potentials, and 2 to 4% with semicore ones, which free the next s and p shells. With either they were about 4% too small at O, and 3% too large at H. In four cells of amorphous InGaZnO₄, semicore potentials raised In's by 10%, Ga's by 9% and Zn's by 4%. No value here is corrected for that. In five defects' cells with the usual potentials, a cutoff of 600 eV or four k-points moved an element's in r²SCAN by under 1% on average. No larger cell was tried, and no second code has repeated a film. Against seven measured couplings of Zn, Ga and O in crystalline oxides and hydroxides, r²SCAN's median miss was 20%, which misses our bar of 15%, LAK's 20% and HSE06's 18%. r²SCAN's were 20 to 26% too small at three Ga, 43% at the one Zn, and up to 17% too large at three O. With semicore potentials, which we tried afterwards, its median miss was 18%. We found none at In or H, or in a film. Sites with no such form, which can be most of them, give no value. Two sites that lead to one form count once, and a quantity is over those that have it in all its methods. The methods share their atoms, so they can agree on a difference that is only the sample's scatter."], "members": [{"member": "In:Ga:Zn = 0:1:1, cooled at 10 K/ps", "note": "Over 32 values, with a standard error of about 0.009. In 12, the form leaves a lasting rearrangement of the film. In 2, the form lies over another that a wider search found at its site.", "r²SCAN": 0.232, "LAK": 0.23, "HSE06": 0.233}, {"member": "In:Ga:Zn = 1:1:1, cooled at 10 K/ps", "note": "Over 66 values, with a standard error of about 0.005. In 13, the form lies over another that a wider search found at its site. In 21, the form leaves a lasting rearrangement of the film. In 1, the form relaxes to another structure in HSE06.", "r²SCAN": 0.24, "LAK": 0.238, "HSE06": 0.241}, {"member": "In:Ga:Zn = 2:1:1, cooled at 10 K/ps", "note": "Over 33 values, with a standard error of about 0.008. In 7, the form leaves a lasting rearrangement of the film. In 1, the form relaxes to another structure in HSE06. In 4, the form lies over another that a wider search found at its site.", "r²SCAN": 0.233, "LAK": 0.232, "HSE06": 0.234}, {"member": "In:Ga:Zn = 3:1:1, cooled at 10 K/ps", "note": "Over 32 values, with a standard error of about 0.007. In 3, the form lies over another that a wider search found at its site. In 5, the form leaves a lasting rearrangement of the film. In 1, the form relaxes to another structure in HSE06.", "r²SCAN": 0.243, "LAK": 0.242, "HSE06": 0.244}, {"member": "In:Ga:Zn = 4:1:1, cooled at 10 K/ps", "note": "Over 30 values, with a standard error of about 0.009. In 8, the form leaves a lasting rearrangement of the film. In 3, the form relaxes to another structure in HSE06. In 6, the form lies over another that a wider search found at its site.", "r²SCAN": 0.232, "LAK": 0.23, "HSE06": 0.233}, {"member": "In:Ga:Zn = 10:1:1, cooled at 30 K/ps", "note": "Over 28 values, with a standard error of about 0.010. In 11, the form leaves a lasting rearrangement of the film. In 3, the form relaxes to another structure in HSE06. In 4, the form lies over another that a wider search found at its site.", "r²SCAN": 0.238, "LAK": 0.236, "HSE06": 0.239}], "agreement": {"margin": 0.014, "all methods": {"on_each_member's_sign": {"agree": 6, "disagree": 0}, "on_each_pair's_order": {"agree": 0, "disagree": 0, "too_close_to_tell": 15}}, "LAK against r²SCAN": {"on_each_member's_sign": {"agree": 6, "disagree": 0}, "on_each_pair's_order": {"agree": 0, "disagree": 0, "too_close_to_tell": 15}, "mean_difference": -0.00167, "mean_absolute_difference_as_percent_of_the_mean_size": 0.7, "mean_absolute_difference_in_changes_between_members_as_percent_of_their_mean_size": null}, "HSE06 against r²SCAN": {"on_each_member's_sign": {"agree": 6, "disagree": 0}, "on_each_pair's_order": {"agree": 0, "disagree": 0, "too_close_to_tell": 15}, "mean_difference": 0.001, "mean_absolute_difference_as_percent_of_the_mean_size": 0.4, "mean_absolute_difference_in_changes_between_members_as_percent_of_their_mean_size": null}}}, {"quantity": "the mean over a film of the size of ²H's C_Q at a hydroxyl's H at charge −1 (with two electrons trapped on metals), in MHz", "methods_and_checks": ["Plane-wave PAW DFT in VASP 6.6.1, with the potentials In_d, Ga_d_GW, Zn, O and H, at 450 eV, in a periodic amorphous cell of about 72 metal atoms, made self-consistent at the one k-point (¼, ¼, ¼). Each run begins with a rough one in PBEsol, which in a charged cell gives a BRMIX warning, as it starts from neutral atoms. Every run is a single point at a structure that r²SCAN relaxed in our DFT code, in a cell that a learned potential had quenched. A defect's structure is a minimum from a search about one site. It needn't be the lowest there, nor its charge the stable one. The cell has one defect for about 100 O, and a uniform background cancels any charge. Its O are matched to the perfect film's by the least movement, which also names any vacant site, and a distance from the defect is from the nearest of that site and its H. r²SCAN and LAK are meta-GGAs, and HSE06 is a screened hybrid. A quadrupole coupling, as NMR sees it, is C_Q = eQV_zz/h, where V_zz is the largest principal value in size of the electric field gradient at the nucleus, with the atoms at rest and no spin. η is that tensor's asymmetry, from 0 to 1, and near 1 the sign of C_Q means little. Q is 2.85783 for ²H, −25.58 for ¹⁷O, 772 for ¹¹⁵In, 107 for ⁷¹Ga and 122 for ⁶⁷Zn, in mb (Pyykkö, Mol. Phys. 116, 1328, 2018), the last good to 8%. The cores are frozen, so their polarisation is left out. The atoms described are any H, any hydroxyl's O, the nearest metal to any H on metal and, where electrons are trapped, the nearby metal or pair of metals whose spheres gain most s electrons in r²SCAN. Beside an H, those must also match the metals that hold the electrons in our DFT code. If that leaves no O or no metal, the most changed one is added, which is that within 4 Å whose 1s level the defect moves most, up or down. In, Ga and Zn count as bonded to O within 2.65, 2.35 and 2.5 Å, and to H within 2.45, 2.2 and 2.25, and H to O within 1.3. Against PySCF's r²SCAN with all electrons in 11 small molecules, the gradients at In, Ga and Zn were on average 10 to 12% too small with the usual potentials, and 2 to 4% with semicore ones, which free the next s and p shells. With either they were about 4% too small at O, and 3% too large at H. In four cells of amorphous InGaZnO₄, semicore potentials raised In's by 10%, Ga's by 9% and Zn's by 4%. No value here is corrected for that. In five defects' cells with the usual potentials, a cutoff of 600 eV or four k-points moved an element's in r²SCAN by under 1% on average. No larger cell was tried, and no second code has repeated a film. Against seven measured couplings of Zn, Ga and O in crystalline oxides and hydroxides, r²SCAN's median miss was 20%, which misses our bar of 15%, LAK's 20% and HSE06's 18%. r²SCAN's were 20 to 26% too small at three Ga, 43% at the one Zn, and up to 17% too large at three O. With semicore potentials, which we tried afterwards, its median miss was 18%. We found none at In or H, or in a film. Sites with no such form, which can be most of them, give no value. Two sites that lead to one form count once, and a quantity is over those that have it in all its methods. The methods share their atoms, so they can agree on a difference that is only the sample's scatter."], "members": [{"member": "In:Ga:Zn = 0:1:1, cooled at 10 K/ps", "note": "Over 33 values, with a standard error of about 0.009. In 21, the form leaves a lasting rearrangement of the film. In 33, the form is of a sort that in HSE06 is almost never as stable as charge +1, except in Ga-rich films with no In. In 6, the form lies over another that a wider search found at its site. In 2, the form is shallow in r²SCAN, and may ionise in a larger cell.", "r²SCAN": 0.233, "LAK": 0.232, "HSE06": 0.234}, {"member": "In:Ga:Zn = 1:1:1, cooled at 10 K/ps", "note": "Over 64 values, with a standard error of about 0.005. In 30, the form is shallow in r²SCAN, and may ionise in a larger cell. In 41, the form leaves a lasting rearrangement of the film. In 15, the form lies over another that a wider search found at its site. In 64, the form is of a sort that in HSE06 is almost never as stable as charge +1, except in Ga-rich films with no In. In 4, the form relaxes to another structure in HSE06.", "r²SCAN": 0.242, "LAK": 0.241, "HSE06": 0.243}, {"member": "In:Ga:Zn = 2:1:1, cooled at 10 K/ps", "note": "Over 33 values, with a standard error of about 0.009. In 20, the form is shallow in r²SCAN, and may ionise in a larger cell. In 17, the form leaves a lasting rearrangement of the film. In 33, the form is of a sort that in HSE06 is almost never as stable as charge +1, except in Ga-rich films with no In. In 5, the form lies over another that a wider search found at its site. In 5, the form relaxes to another structure in HSE06.", "r²SCAN": 0.239, "LAK": 0.237, "HSE06": 0.24}, {"member": "In:Ga:Zn = 3:1:1, cooled at 10 K/ps", "note": "Over 33 values, with a standard error of about 0.007. In 33, the form is of a sort that in HSE06 is almost never as stable as charge +1, except in Ga-rich films with no In. In 19, the form is shallow in r²SCAN, and may ionise in a larger cell. In 18, the form leaves a lasting rearrangement of the film. In 9, the form lies over another that a wider search found at its site. In 1, the form relaxes to another structure in HSE06.", "r²SCAN": 0.24, "LAK": 0.239, "HSE06": 0.241}, {"member": "In:Ga:Zn = 4:1:1, cooled at 10 K/ps", "note": "Over 30 values, with a standard error of about 0.009. In 15, the form is shallow in r²SCAN, and may ionise in a larger cell. In 30, the form is of a sort that in HSE06 is almost never as stable as charge +1, except in Ga-rich films with no In. In 16, the form leaves a lasting rearrangement of the film. In 4, the form lies over another that a wider search found at its site. In 3, the form relaxes to another structure in HSE06.", "r²SCAN": 0.242, "LAK": 0.241, "HSE06": 0.244}, {"member": "In:Ga:Zn = 10:1:1, cooled at 30 K/ps", "note": "Over 30 values, with a standard error of about 0.007. In 23, the form is shallow in r²SCAN, and may ionise in a larger cell. In 30, the form is of a sort that in HSE06 is almost never as stable as charge +1, except in Ga-rich films with no In. In 18, the form leaves a lasting rearrangement of the film. In 2, the form relaxes to another structure in HSE06. In 5, the form lies over another that a wider search found at its site.", "r²SCAN": 0.244, "LAK": 0.243, "HSE06": 0.245}], "agreement": {"margin": 0.013, "all methods": {"on_each_member's_sign": {"agree": 6, "disagree": 0}, "on_each_pair's_order": {"agree": 0, "disagree": 0, "too_close_to_tell": 15}}, "LAK against r²SCAN": {"on_each_member's_sign": {"agree": 6, "disagree": 0}, "on_each_pair's_order": {"agree": 0, "disagree": 0, "too_close_to_tell": 15}, "mean_difference": -0.00117, "mean_absolute_difference_as_percent_of_the_mean_size": 0.5, "mean_absolute_difference_in_changes_between_members_as_percent_of_their_mean_size": null}, "HSE06 against r²SCAN": {"on_each_member's_sign": {"agree": 6, "disagree": 0}, "on_each_pair's_order": {"agree": 0, "disagree": 0, "too_close_to_tell": 15}, "mean_difference": 0.00117, "mean_absolute_difference_as_percent_of_the_mean_size": 0.5, "mean_absolute_difference_in_changes_between_members_as_percent_of_their_mean_size": null}}}, {"quantity": "the mean over a film of the size of ²H's C_Q at an H on metal at charge −1, in MHz", "methods_and_checks": ["Plane-wave PAW DFT in VASP 6.6.1, with the potentials In_d, Ga_d_GW, Zn, O and H, at 450 eV, in a periodic amorphous cell of about 72 metal atoms, made self-consistent at the one k-point (¼, ¼, ¼). Each run begins with a rough one in PBEsol, which in a charged cell gives a BRMIX warning, as it starts from neutral atoms. Every run is a single point at a structure that r²SCAN relaxed in our DFT code, in a cell that a learned potential had quenched. A defect's structure is a minimum from a search about one site. It needn't be the lowest there, nor its charge the stable one. The cell has one defect for about 100 O, and a uniform background cancels any charge. Its O are matched to the perfect film's by the least movement, which also names any vacant site, and a distance from the defect is from the nearest of that site and its H. r²SCAN and LAK are meta-GGAs, and HSE06 is a screened hybrid. A quadrupole coupling, as NMR sees it, is C_Q = eQV_zz/h, where V_zz is the largest principal value in size of the electric field gradient at the nucleus, with the atoms at rest and no spin. η is that tensor's asymmetry, from 0 to 1, and near 1 the sign of C_Q means little. Q is 2.85783 for ²H, −25.58 for ¹⁷O, 772 for ¹¹⁵In, 107 for ⁷¹Ga and 122 for ⁶⁷Zn, in mb (Pyykkö, Mol. Phys. 116, 1328, 2018), the last good to 8%. The cores are frozen, so their polarisation is left out. The atoms described are any H, any hydroxyl's O, the nearest metal to any H on metal and, where electrons are trapped, the nearby metal or pair of metals whose spheres gain most s electrons in r²SCAN. Beside an H, those must also match the metals that hold the electrons in our DFT code. If that leaves no O or no metal, the most changed one is added, which is that within 4 Å whose 1s level the defect moves most, up or down. In, Ga and Zn count as bonded to O within 2.65, 2.35 and 2.5 Å, and to H within 2.45, 2.2 and 2.25, and H to O within 1.3. Against PySCF's r²SCAN with all electrons in 11 small molecules, the gradients at In, Ga and Zn were on average 10 to 12% too small with the usual potentials, and 2 to 4% with semicore ones, which free the next s and p shells. With either they were about 4% too small at O, and 3% too large at H. In four cells of amorphous InGaZnO₄, semicore potentials raised In's by 10%, Ga's by 9% and Zn's by 4%. No value here is corrected for that. In five defects' cells with the usual potentials, a cutoff of 600 eV or four k-points moved an element's in r²SCAN by under 1% on average. No larger cell was tried, and no second code has repeated a film. Against seven measured couplings of Zn, Ga and O in crystalline oxides and hydroxides, r²SCAN's median miss was 20%, which misses our bar of 15%, LAK's 20% and HSE06's 18%. r²SCAN's were 20 to 26% too small at three Ga, 43% at the one Zn, and up to 17% too large at three O. With semicore potentials, which we tried afterwards, its median miss was 18%. We found none at In or H, or in a film. Sites with no such form, which can be most of them, give no value. Two sites that lead to one form count once, and a quantity is over those that have it in all its methods. The methods share their atoms, so they can agree on a difference that is only the sample's scatter."], "members": [{"member": "In:Ga:Zn = 0:1:1, cooled at 10 K/ps", "note": "Over 34 values, with a standard error of about 0.003. In 9, the form leaves a lasting rearrangement of the film. In 34, the form is of a sort that usually isn't the lowest at this charge. In 1, the form relaxes to another structure in HSE06. In 2, the form lies over another that a wider search found at its site.", "r²SCAN": 0.063, "LAK": 0.066, "HSE06": 0.065}, {"member": "In:Ga:Zn = 1:1:1, cooled at 10 K/ps", "note": "Over 66 values, with a standard error of about 0.002. In 5, the form lies over another that a wider search found at its site. In 66, the form is of a sort that usually isn't the lowest at this charge. In 22, the form leaves a lasting rearrangement of the film. In 3, the form relaxes to another structure in HSE06.", "r²SCAN": 0.062, "LAK": 0.064, "HSE06": 0.064}, {"member": "In:Ga:Zn = 2:1:1, cooled at 10 K/ps", "note": "Over 32 values, with a standard error of about 0.003. In 9, the form leaves a lasting rearrangement of the film. In 32, the form is of a sort that usually isn't the lowest at this charge. In 1, the form relaxes to another structure in HSE06.", "r²SCAN": 0.059, "LAK": 0.061, "HSE06": 0.061}, {"member": "In:Ga:Zn = 3:1:1, cooled at 10 K/ps", "note": "Over 32 values, with a standard error of about 0.003. In 12, the form leaves a lasting rearrangement of the film. In 32, the form is of a sort that usually isn't the lowest at this charge. In 1, the form lies over another that a wider search found at its site. In 1, the form relaxes to another structure in HSE06."}, {"member": "In:Ga:Zn = 4:1:1, cooled at 10 K/ps", "note": "Over 28 values, with a standard error of about 0.003. In 28, the form is of a sort that usually isn't the lowest at this charge. In 2, the form relaxes to another structure in HSE06. In 9, the form leaves a lasting rearrangement of the film.", "LAK": 0.058, "HSE06": 0.058}, {"member": "In:Ga:Zn = 10:1:1, cooled at 30 K/ps", "note": "Over 28 values, with a standard error of about 0.003. In 28, the form is of a sort that usually isn't the lowest at this charge. In 7, the form leaves a lasting rearrangement of the film. In 4, the form relaxes to another structure in HSE06. In 1, the form lies over another that a wider search found at its site.", "r²SCAN": 0.05}]}, {"quantity": "the mean over a film of the size of ¹⁷O's C_Q at a hydroxyl's O at charge +1, in MHz", "methods_and_checks": ["Plane-wave PAW DFT in VASP 6.6.1, with the potentials In_d, Ga_d_GW, Zn, O and H, at 450 eV, in a periodic amorphous cell of about 72 metal atoms, made self-consistent at the one k-point (¼, ¼, ¼). Each run begins with a rough one in PBEsol, which in a charged cell gives a BRMIX warning, as it starts from neutral atoms. Every run is a single point at a structure that r²SCAN relaxed in our DFT code, in a cell that a learned potential had quenched. A defect's structure is a minimum from a search about one site. It needn't be the lowest there, nor its charge the stable one. The cell has one defect for about 100 O, and a uniform background cancels any charge. Its O are matched to the perfect film's by the least movement, which also names any vacant site, and a distance from the defect is from the nearest of that site and its H. r²SCAN and LAK are meta-GGAs, and HSE06 is a screened hybrid. A quadrupole coupling, as NMR sees it, is C_Q = eQV_zz/h, where V_zz is the largest principal value in size of the electric field gradient at the nucleus, with the atoms at rest and no spin. η is that tensor's asymmetry, from 0 to 1, and near 1 the sign of C_Q means little. Q is 2.85783 for ²H, −25.58 for ¹⁷O, 772 for ¹¹⁵In, 107 for ⁷¹Ga and 122 for ⁶⁷Zn, in mb (Pyykkö, Mol. Phys. 116, 1328, 2018), the last good to 8%. The cores are frozen, so their polarisation is left out. The atoms described are any H, any hydroxyl's O, the nearest metal to any H on metal and, where electrons are trapped, the nearby metal or pair of metals whose spheres gain most s electrons in r²SCAN. Beside an H, those must also match the metals that hold the electrons in our DFT code. If that leaves no O or no metal, the most changed one is added, which is that within 4 Å whose 1s level the defect moves most, up or down. In, Ga and Zn count as bonded to O within 2.65, 2.35 and 2.5 Å, and to H within 2.45, 2.2 and 2.25, and H to O within 1.3. Against PySCF's r²SCAN with all electrons in 11 small molecules, the gradients at In, Ga and Zn were on average 10 to 12% too small with the usual potentials, and 2 to 4% with semicore ones, which free the next s and p shells. With either they were about 4% too small at O, and 3% too large at H. In four cells of amorphous InGaZnO₄, semicore potentials raised In's by 10%, Ga's by 9% and Zn's by 4%. No value here is corrected for that. In five defects' cells with the usual potentials, a cutoff of 600 eV or four k-points moved an element's in r²SCAN by under 1% on average. No larger cell was tried, and no second code has repeated a film. Against seven measured couplings of Zn, Ga and O in crystalline oxides and hydroxides, r²SCAN's median miss was 20%, which misses our bar of 15%, LAK's 20% and HSE06's 18%. r²SCAN's were 20 to 26% too small at three Ga, 43% at the one Zn, and up to 17% too large at three O. With semicore potentials, which we tried afterwards, its median miss was 18%. We found none at In or H, or in a film. Sites with no such form, which can be most of them, give no value. Two sites that lead to one form count once, and a quantity is over those that have it in all its methods. The methods share their atoms, so they can agree on a difference that is only the sample's scatter."], "members": [{"member": "In:Ga:Zn = 0:1:1, cooled at 10 K/ps", "note": "Over 32 values, with a standard error of about 0.20. In 12, the form leaves a lasting rearrangement of the film. In 2, the form lies over another that a wider search found at its site.", "r²SCAN": 5.92, "LAK": 5.97, "HSE06": 6.02}, {"member": "In:Ga:Zn = 1:1:1, cooled at 10 K/ps", "note": "Over 66 values, with a standard error of about 0.11. In 13, the form lies over another that a wider search found at its site. In 21, the form leaves a lasting rearrangement of the film. In 1, the form relaxes to another structure in HSE06.", "r²SCAN": 5.61, "LAK": 5.79, "HSE06": 5.66}, {"member": "In:Ga:Zn = 2:1:1, cooled at 10 K/ps", "note": "Over 33 values, with a standard error of about 0.18. In 7, the form leaves a lasting rearrangement of the film. In 1, the form relaxes to another structure in HSE06. In 4, the form lies over another that a wider search found at its site.", "r²SCAN": 5.31, "LAK": 5.51, "HSE06": 5.34}, {"member": "In:Ga:Zn = 3:1:1, cooled at 10 K/ps", "note": "Over 32 values, with a standard error of about 0.17. In 3, the form lies over another that a wider search found at its site. In 5, the form leaves a lasting rearrangement of the film. In 1, the form relaxes to another structure in HSE06.", "r²SCAN": 5.37, "LAK": 5.62, "HSE06": 5.39}, {"member": "In:Ga:Zn = 4:1:1, cooled at 10 K/ps", "note": "Over 30 values, with a standard error of about 0.19. In 8, the form leaves a lasting rearrangement of the film. In 3, the form relaxes to another structure in HSE06. In 6, the form lies over another that a wider search found at its site.", "r²SCAN": 5.0, "LAK": 5.28, "HSE06": 5.0}, {"member": "In:Ga:Zn = 10:1:1, cooled at 30 K/ps", "note": "Over 28 values, with a standard error of about 0.20. In 11, the form leaves a lasting rearrangement of the film. In 3, the form relaxes to another structure in HSE06. In 4, the form lies over another that a wider search found at its site.", "r²SCAN": 5.48, "LAK": 5.7, "HSE06": 5.51}], "agreement": {"margin": 0.29, "all methods": {"on_each_member's_sign": {"agree": 6, "disagree": 0}, "on_each_pair's_order": {"agree": 6, "disagree": 0, "too_close_to_tell": 9}}, "LAK against r²SCAN": {"on_each_member's_sign": {"agree": 6, "disagree": 0}, "on_each_pair's_order": {"agree": 6, "disagree": 0, "too_close_to_tell": 9}, "mean_difference": 0.197, "mean_absolute_difference_as_percent_of_the_mean_size": 3.6, "mean_absolute_difference_in_changes_between_members_as_percent_of_their_mean_size": 24.6}, "HSE06 against r²SCAN": {"on_each_member's_sign": {"agree": 6, "disagree": 0}, "on_each_pair's_order": {"disagree": 0, "too_close_to_tell": 5}, "mean_difference": 0.0383, "mean_absolute_difference_as_percent_of_the_mean_size": 0.7, "mean_absolute_difference_in_changes_between_members_as_percent_of_their_mean_size": 10.5}}}, {"quantity": "the mean over a film of the size of ¹⁷O's C_Q at a hydroxyl's O at charge −1 (with two electrons trapped on metals), in MHz", "methods_and_checks": ["Plane-wave PAW DFT in VASP 6.6.1, with the potentials In_d, Ga_d_GW, Zn, O and H, at 450 eV, in a periodic amorphous cell of about 72 metal atoms, made self-consistent at the one k-point (¼, ¼, ¼). Each run begins with a rough one in PBEsol, which in a charged cell gives a BRMIX warning, as it starts from neutral atoms. Every run is a single point at a structure that r²SCAN relaxed in our DFT code, in a cell that a learned potential had quenched. A defect's structure is a minimum from a search about one site. It needn't be the lowest there, nor its charge the stable one. The cell has one defect for about 100 O, and a uniform background cancels any charge. Its O are matched to the perfect film's by the least movement, which also names any vacant site, and a distance from the defect is from the nearest of that site and its H. r²SCAN and LAK are meta-GGAs, and HSE06 is a screened hybrid. A quadrupole coupling, as NMR sees it, is C_Q = eQV_zz/h, where V_zz is the largest principal value in size of the electric field gradient at the nucleus, with the atoms at rest and no spin. η is that tensor's asymmetry, from 0 to 1, and near 1 the sign of C_Q means little. Q is 2.85783 for ²H, −25.58 for ¹⁷O, 772 for ¹¹⁵In, 107 for ⁷¹Ga and 122 for ⁶⁷Zn, in mb (Pyykkö, Mol. Phys. 116, 1328, 2018), the last good to 8%. The cores are frozen, so their polarisation is left out. The atoms described are any H, any hydroxyl's O, the nearest metal to any H on metal and, where electrons are trapped, the nearby metal or pair of metals whose spheres gain most s electrons in r²SCAN. Beside an H, those must also match the metals that hold the electrons in our DFT code. If that leaves no O or no metal, the most changed one is added, which is that within 4 Å whose 1s level the defect moves most, up or down. In, Ga and Zn count as bonded to O within 2.65, 2.35 and 2.5 Å, and to H within 2.45, 2.2 and 2.25, and H to O within 1.3. Against PySCF's r²SCAN with all electrons in 11 small molecules, the gradients at In, Ga and Zn were on average 10 to 12% too small with the usual potentials, and 2 to 4% with semicore ones, which free the next s and p shells. With either they were about 4% too small at O, and 3% too large at H. In four cells of amorphous InGaZnO₄, semicore potentials raised In's by 10%, Ga's by 9% and Zn's by 4%. No value here is corrected for that. In five defects' cells with the usual potentials, a cutoff of 600 eV or four k-points moved an element's in r²SCAN by under 1% on average. No larger cell was tried, and no second code has repeated a film. Against seven measured couplings of Zn, Ga and O in crystalline oxides and hydroxides, r²SCAN's median miss was 20%, which misses our bar of 15%, LAK's 20% and HSE06's 18%. r²SCAN's were 20 to 26% too small at three Ga, 43% at the one Zn, and up to 17% too large at three O. With semicore potentials, which we tried afterwards, its median miss was 18%. We found none at In or H, or in a film. Sites with no such form, which can be most of them, give no value. Two sites that lead to one form count once, and a quantity is over those that have it in all its methods. The methods share their atoms, so they can agree on a difference that is only the sample's scatter."], "members": [{"member": "In:Ga:Zn = 0:1:1, cooled at 10 K/ps", "note": "Over 33 values, with a standard error of about 0.22. In 21, the form leaves a lasting rearrangement of the film. In 33, the form is of a sort that in HSE06 is almost never as stable as charge +1, except in Ga-rich films with no In. In 6, the form lies over another that a wider search found at its site. In 2, the form is shallow in r²SCAN, and may ionise in a larger cell.", "r²SCAN": 5.54, "LAK": 5.67, "HSE06": 5.62}, {"member": "In:Ga:Zn = 1:1:1, cooled at 10 K/ps", "note": "Over 64 values, with a standard error of about 0.11. In 30, the form is shallow in r²SCAN, and may ionise in a larger cell. In 41, the form leaves a lasting rearrangement of the film. In 15, the form lies over another that a wider search found at its site. In 64, the form is of a sort that in HSE06 is almost never as stable as charge +1, except in Ga-rich films with no In. In 4, the form relaxes to another structure in HSE06.", "r²SCAN": 5.7, "LAK": 5.85, "HSE06": 5.78}, {"member": "In:Ga:Zn = 2:1:1, cooled at 10 K/ps", "note": "Over 33 values, with a standard error of about 0.18. In 20, the form is shallow in r²SCAN, and may ionise in a larger cell. In 17, the form leaves a lasting rearrangement of the film. In 33, the form is of a sort that in HSE06 is almost never as stable as charge +1, except in Ga-rich films with no In. In 5, the form lies over another that a wider search found at its site. In 5, the form relaxes to another structure in HSE06.", "r²SCAN": 5.33, "LAK": 5.58, "HSE06": 5.37}, {"member": "In:Ga:Zn = 3:1:1, cooled at 10 K/ps", "note": "Over 33 values, with a standard error of about 0.21. In 33, the form is of a sort that in HSE06 is almost never as stable as charge +1, except in Ga-rich films with no In. In 19, the form is shallow in r²SCAN, and may ionise in a larger cell. In 18, the form leaves a lasting rearrangement of the film. In 9, the form lies over another that a wider search found at its site. In 1, the form relaxes to another structure in HSE06.", "r²SCAN": 5.47, "LAK": 5.69, "HSE06": 5.52}, {"member": "In:Ga:Zn = 4:1:1, cooled at 10 K/ps", "note": "Over 30 values, with a standard error of about 0.22. In 15, the form is shallow in r²SCAN, and may ionise in a larger cell. In 30, the form is of a sort that in HSE06 is almost never as stable as charge +1, except in Ga-rich films with no In. In 16, the form leaves a lasting rearrangement of the film. In 4, the form lies over another that a wider search found at its site. In 3, the form relaxes to another structure in HSE06.", "r²SCAN": 5.49, "LAK": 5.73, "HSE06": 5.51}, {"member": "In:Ga:Zn = 10:1:1, cooled at 30 K/ps", "note": "Over 30 values, with a standard error of about 0.15. In 23, the form is shallow in r²SCAN, and may ionise in a larger cell. In 30, the form is of a sort that in HSE06 is almost never as stable as charge +1, except in Ga-rich films with no In. In 18, the form leaves a lasting rearrangement of the film. In 2, the form relaxes to another structure in HSE06. In 5, the form lies over another that a wider search found at its site.", "r²SCAN": 5.58, "LAK": 5.82, "HSE06": 5.59}], "agreement": {"margin": 0.31, "all methods": {"on_each_member's_sign": {"agree": 6, "disagree": 0}, "on_each_pair's_order": {"agree": 0, "disagree": 0, "too_close_to_tell": 15}}, "LAK against r²SCAN": {"on_each_member's_sign": {"agree": 6, "disagree": 0}, "on_each_pair's_order": {"agree": 0, "disagree": 0, "too_close_to_tell": 15}, "mean_difference": 0.205, "mean_absolute_difference_as_percent_of_the_mean_size": 3.7, "mean_absolute_difference_in_changes_between_members_as_percent_of_their_mean_size": null}, "HSE06 against r²SCAN": {"on_each_member's_sign": {"agree": 6, "disagree": 0}, "on_each_pair's_order": {"agree": 1, "disagree": 0, "too_close_to_tell": 14}, "mean_difference": 0.0467, "mean_absolute_difference_as_percent_of_the_mean_size": 0.8, "mean_absolute_difference_in_changes_between_members_as_percent_of_their_mean_size": null}}}, {"quantity": "the mean over a film of the size of ¹⁷O's C_Q at the most changed O within 4 Å at charge −1, in MHz", "methods_and_checks": ["Plane-wave PAW DFT in VASP 6.6.1, with the potentials In_d, Ga_d_GW, Zn, O and H, at 450 eV, in a periodic amorphous cell of about 72 metal atoms, made self-consistent at the one k-point (¼, ¼, ¼). Each run begins with a rough one in PBEsol, which in a charged cell gives a BRMIX warning, as it starts from neutral atoms. Every run is a single point at a structure that r²SCAN relaxed in our DFT code, in a cell that a learned potential had quenched. A defect's structure is a minimum from a search about one site. It needn't be the lowest there, nor its charge the stable one. The cell has one defect for about 100 O, and a uniform background cancels any charge. Its O are matched to the perfect film's by the least movement, which also names any vacant site, and a distance from the defect is from the nearest of that site and its H. r²SCAN and LAK are meta-GGAs, and HSE06 is a screened hybrid. A quadrupole coupling, as NMR sees it, is C_Q = eQV_zz/h, where V_zz is the largest principal value in size of the electric field gradient at the nucleus, with the atoms at rest and no spin. η is that tensor's asymmetry, from 0 to 1, and near 1 the sign of C_Q means little. Q is 2.85783 for ²H, −25.58 for ¹⁷O, 772 for ¹¹⁵In, 107 for ⁷¹Ga and 122 for ⁶⁷Zn, in mb (Pyykkö, Mol. Phys. 116, 1328, 2018), the last good to 8%. The cores are frozen, so their polarisation is left out. The atoms described are any H, any hydroxyl's O, the nearest metal to any H on metal and, where electrons are trapped, the nearby metal or pair of metals whose spheres gain most s electrons in r²SCAN. Beside an H, those must also match the metals that hold the electrons in our DFT code. If that leaves no O or no metal, the most changed one is added, which is that within 4 Å whose 1s level the defect moves most, up or down. In, Ga and Zn count as bonded to O within 2.65, 2.35 and 2.5 Å, and to H within 2.45, 2.2 and 2.25, and H to O within 1.3. Against PySCF's r²SCAN with all electrons in 11 small molecules, the gradients at In, Ga and Zn were on average 10 to 12% too small with the usual potentials, and 2 to 4% with semicore ones, which free the next s and p shells. With either they were about 4% too small at O, and 3% too large at H. In four cells of amorphous InGaZnO₄, semicore potentials raised In's by 10%, Ga's by 9% and Zn's by 4%. No value here is corrected for that. In five defects' cells with the usual potentials, a cutoff of 600 eV or four k-points moved an element's in r²SCAN by under 1% on average. No larger cell was tried, and no second code has repeated a film. Against seven measured couplings of Zn, Ga and O in crystalline oxides and hydroxides, r²SCAN's median miss was 20%, which misses our bar of 15%, LAK's 20% and HSE06's 18%. r²SCAN's were 20 to 26% too small at three Ga, 43% at the one Zn, and up to 17% too large at three O. With semicore potentials, which we tried afterwards, its median miss was 18%. We found none at In or H, or in a film. Sites with no such form, which can be most of them, give no value. Two sites that lead to one form count once, and a quantity is over those that have it in all its methods. The methods share their atoms, so they can agree on a difference that is only the sample's scatter."], "members": [{"member": "In:Ga:Zn = 0:1:1, cooled at 10 K/ps", "note": "Over 34 values, with a standard error of about 0.18. In 9, the form leaves a lasting rearrangement of the film. In 34, the form is of a sort that usually isn't the lowest at this charge. In 1, the form relaxes to another structure in HSE06. In 2, the form lies over another that a wider search found at its site.", "r²SCAN": 3.91, "LAK": 3.69, "HSE06": 4.04}, {"member": "In:Ga:Zn = 1:1:1, cooled at 10 K/ps", "note": "Over 66 values, with a standard error of about 0.16. In 5, the form lies over another that a wider search found at its site. In 66, the form is of a sort that usually isn't the lowest at this charge. In 22, the form leaves a lasting rearrangement of the film. In 3, the form relaxes to another structure in HSE06.", "r²SCAN": 3.62, "HSE06": 3.77}, {"member": "In:Ga:Zn = 2:1:1, cooled at 10 K/ps", "note": "Over 32 values, with a standard error of about 0.21. In 9, the form leaves a lasting rearrangement of the film. In 32, the form is of a sort that usually isn't the lowest at this charge. In 1, the form relaxes to another structure in HSE06.", "r²SCAN": 3.7, "HSE06": 3.85}, {"member": "In:Ga:Zn = 3:1:1, cooled at 10 K/ps", "note": "Over 32 values, with a standard error of about 0.19. In 12, the form leaves a lasting rearrangement of the film. In 32, the form is of a sort that usually isn't the lowest at this charge. In 1, the form lies over another that a wider search found at its site. In 1, the form relaxes to another structure in HSE06."}, {"member": "In:Ga:Zn = 4:1:1, cooled at 10 K/ps", "note": "Over 28 values, with a standard error of about 0.29. In 28, the form is of a sort that usually isn't the lowest at this charge. In 2, the form relaxes to another structure in HSE06. In 9, the form leaves a lasting rearrangement of the film."}, {"member": "In:Ga:Zn = 10:1:1, cooled at 30 K/ps", "note": "Over 28 values, with a standard error of about 0.26. In 28, the form is of a sort that usually isn't the lowest at this charge. In 7, the form leaves a lasting rearrangement of the film. In 4, the form relaxes to another structure in HSE06. In 1, the form lies over another that a wider search found at its site."}]}, {"quantity": "the mean over a film of the size of ⁶⁷Zn's C_Q at a metal with a share of the trapped electrons at charge −1 (with two electrons trapped on metals), in MHz", "methods_and_checks": ["Plane-wave PAW DFT in VASP 6.6.1, with the potentials In_d, Ga_d_GW, Zn, O and H, at 450 eV, in a periodic amorphous cell of about 72 metal atoms, made self-consistent at the one k-point (¼, ¼, ¼). Each run begins with a rough one in PBEsol, which in a charged cell gives a BRMIX warning, as it starts from neutral atoms. Every run is a single point at a structure that r²SCAN relaxed in our DFT code, in a cell that a learned potential had quenched. A defect's structure is a minimum from a search about one site. It needn't be the lowest there, nor its charge the stable one. The cell has one defect for about 100 O, and a uniform background cancels any charge. Its O are matched to the perfect film's by the least movement, which also names any vacant site, and a distance from the defect is from the nearest of that site and its H. r²SCAN and LAK are meta-GGAs, and HSE06 is a screened hybrid. A quadrupole coupling, as NMR sees it, is C_Q = eQV_zz/h, where V_zz is the largest principal value in size of the electric field gradient at the nucleus, with the atoms at rest and no spin. η is that tensor's asymmetry, from 0 to 1, and near 1 the sign of C_Q means little. Q is 2.85783 for ²H, −25.58 for ¹⁷O, 772 for ¹¹⁵In, 107 for ⁷¹Ga and 122 for ⁶⁷Zn, in mb (Pyykkö, Mol. Phys. 116, 1328, 2018), the last good to 8%. The cores are frozen, so their polarisation is left out. The atoms described are any H, any hydroxyl's O, the nearest metal to any H on metal and, where electrons are trapped, the nearby metal or pair of metals whose spheres gain most s electrons in r²SCAN. Beside an H, those must also match the metals that hold the electrons in our DFT code. If that leaves no O or no metal, the most changed one is added, which is that within 4 Å whose 1s level the defect moves most, up or down. In, Ga and Zn count as bonded to O within 2.65, 2.35 and 2.5 Å, and to H within 2.45, 2.2 and 2.25, and H to O within 1.3. Against PySCF's r²SCAN with all electrons in 11 small molecules, the gradients at In, Ga and Zn were on average 10 to 12% too small with the usual potentials, and 2 to 4% with semicore ones, which free the next s and p shells. With either they were about 4% too small at O, and 3% too large at H. In four cells of amorphous InGaZnO₄, semicore potentials raised In's by 10%, Ga's by 9% and Zn's by 4%. No value here is corrected for that. In five defects' cells with the usual potentials, a cutoff of 600 eV or four k-points moved an element's in r²SCAN by under 1% on average. No larger cell was tried, and no second code has repeated a film. Against seven measured couplings of Zn, Ga and O in crystalline oxides and hydroxides, r²SCAN's median miss was 20%, which misses our bar of 15%, LAK's 20% and HSE06's 18%. r²SCAN's were 20 to 26% too small at three Ga, 43% at the one Zn, and up to 17% too large at three O. With semicore potentials, which we tried afterwards, its median miss was 18%. We found none at In or H, or in a film. Sites with no such form, which can be most of them, give no value. Two sites that lead to one form count once, and a quantity is over those that have it in all its methods. The methods share their atoms, so they can agree on a difference that is only the sample's scatter."], "members": [{"member": "In:Ga:Zn = 0:1:1, cooled at 10 K/ps", "note": "Over 27 values, with a standard error of about 2.0. In 7, the form lies over another that a wider search found at its site. In 27, the form is of a sort that in HSE06 is almost never as stable as charge +1, except in Ga-rich films with no In. In 3, the form is shallow in r²SCAN, and may ionise in a larger cell. In 19, the form leaves a lasting rearrangement of the film.", "r²SCAN": 27.0, "LAK": 27.7, "HSE06": 28.2}, {"member": "In:Ga:Zn = 1:1:1, cooled at 10 K/ps", "note": "Over 24 values, with a standard error of about 1.7. In 5, the form lies over another that a wider search found at its site. In 24, the form is of a sort that in HSE06 is almost never as stable as charge +1, except in Ga-rich films with no In. In 10, the form is shallow in r²SCAN, and may ionise in a larger cell. In 13, the form leaves a lasting rearrangement of the film. In 1, the form relaxes to another structure in HSE06.", "r²SCAN": 22.6, "LAK": 23.4, "HSE06": 23.7}, {"member": "In:Ga:Zn = 3:1:1, cooled at 10 K/ps", "note": "Over 8 values, with a standard error of about 2.8. In 6, the form is shallow in r²SCAN, and may ionise in a larger cell. In 8, the form is of a sort that in HSE06 is almost never as stable as charge +1, except in Ga-rich films with no In. In 2, the form lies over another that a wider search found at its site. In 1, the form relaxes to another structure in HSE06. In 3, the form leaves a lasting rearrangement of the film.", "r²SCAN": 20.4, "LAK": 21.2, "HSE06": 21.5}, {"member": "In:Ga:Zn = 4:1:1, cooled at 10 K/ps", "note": "Over 4 values, with a standard error of about 7.7. In 4, the form is shallow in r²SCAN, and may ionise in a larger cell. In 4, the form is of a sort that in HSE06 is almost never as stable as charge +1, except in Ga-rich films with no In. In 1, the form leaves a lasting rearrangement of the film.", "r²SCAN": 29.9, "LAK": 30.5, "HSE06": 30.6}], "agreement": {"margin": 10.9, "all methods": {"on_each_member's_sign": {"agree": 4, "disagree": 0}, "on_each_pair's_order": {"agree": 0, "disagree": 0, "too_close_to_tell": 6}}, "LAK against r²SCAN": {"on_each_member's_sign": {"agree": 4, "disagree": 0}, "on_each_pair's_order": {"agree": 0, "disagree": 0, "too_close_to_tell": 6}, "mean_difference": 0.725, "mean_absolute_difference_as_percent_of_the_mean_size": 2.9, "mean_absolute_difference_in_changes_between_members_as_percent_of_their_mean_size": null}, "HSE06 against r²SCAN": {"on_each_member's_sign": {"agree": 4, "disagree": 0}, "on_each_pair's_order": {"agree": 0, "disagree": 0, "too_close_to_tell": 6}, "mean_difference": 1.03, "mean_absolute_difference_as_percent_of_the_mean_size": 4.1, "mean_absolute_difference_in_changes_between_members_as_percent_of_their_mean_size": null}}}, {"quantity": "the mean over a film of the size of ⁶⁷Zn's C_Q at the most changed metal within 4 Å at charge +1, in MHz", "methods_and_checks": ["Plane-wave PAW DFT in VASP 6.6.1, with the potentials In_d, Ga_d_GW, Zn, O and H, at 450 eV, in a periodic amorphous cell of about 72 metal atoms, made self-consistent at the one k-point (¼, ¼, ¼). Each run begins with a rough one in PBEsol, which in a charged cell gives a BRMIX warning, as it starts from neutral atoms. Every run is a single point at a structure that r²SCAN relaxed in our DFT code, in a cell that a learned potential had quenched. A defect's structure is a minimum from a search about one site. It needn't be the lowest there, nor its charge the stable one. The cell has one defect for about 100 O, and a uniform background cancels any charge. Its O are matched to the perfect film's by the least movement, which also names any vacant site, and a distance from the defect is from the nearest of that site and its H. r²SCAN and LAK are meta-GGAs, and HSE06 is a screened hybrid. A quadrupole coupling, as NMR sees it, is C_Q = eQV_zz/h, where V_zz is the largest principal value in size of the electric field gradient at the nucleus, with the atoms at rest and no spin. η is that tensor's asymmetry, from 0 to 1, and near 1 the sign of C_Q means little. Q is 2.85783 for ²H, −25.58 for ¹⁷O, 772 for ¹¹⁵In, 107 for ⁷¹Ga and 122 for ⁶⁷Zn, in mb (Pyykkö, Mol. Phys. 116, 1328, 2018), the last good to 8%. The cores are frozen, so their polarisation is left out. The atoms described are any H, any hydroxyl's O, the nearest metal to any H on metal and, where electrons are trapped, the nearby metal or pair of metals whose spheres gain most s electrons in r²SCAN. Beside an H, those must also match the metals that hold the electrons in our DFT code. If that leaves no O or no metal, the most changed one is added, which is that within 4 Å whose 1s level the defect moves most, up or down. In, Ga and Zn count as bonded to O within 2.65, 2.35 and 2.5 Å, and to H within 2.45, 2.2 and 2.25, and H to O within 1.3. Against PySCF's r²SCAN with all electrons in 11 small molecules, the gradients at In, Ga and Zn were on average 10 to 12% too small with the usual potentials, and 2 to 4% with semicore ones, which free the next s and p shells. With either they were about 4% too small at O, and 3% too large at H. In four cells of amorphous InGaZnO₄, semicore potentials raised In's by 10%, Ga's by 9% and Zn's by 4%. No value here is corrected for that. In five defects' cells with the usual potentials, a cutoff of 600 eV or four k-points moved an element's in r²SCAN by under 1% on average. No larger cell was tried, and no second code has repeated a film. Against seven measured couplings of Zn, Ga and O in crystalline oxides and hydroxides, r²SCAN's median miss was 20%, which misses our bar of 15%, LAK's 20% and HSE06's 18%. r²SCAN's were 20 to 26% too small at three Ga, 43% at the one Zn, and up to 17% too large at three O. With semicore potentials, which we tried afterwards, its median miss was 18%. We found none at In or H, or in a film. Sites with no such form, which can be most of them, give no value. Two sites that lead to one form count once, and a quantity is over those that have it in all its methods. The methods share their atoms, so they can agree on a difference that is only the sample's scatter."], "members": [{"member": "In:Ga:Zn = 0:1:1, cooled at 10 K/ps", "note": "Over 14 values, with a standard error of about 3.2. In 5, the form leaves a lasting rearrangement of the film. In 2, the form lies over another that a wider search found at its site.", "r²SCAN": 29.5, "LAK": 29.9, "HSE06": 30.1}, {"member": "In:Ga:Zn = 1:1:1, cooled at 10 K/ps", "note": "Over 27 values, with a standard error of about 1.9. In 8, the form lies over another that a wider search found at its site. In 9, the form leaves a lasting rearrangement of the film. In 1, the form relaxes to another structure in HSE06.", "r²SCAN": 24.0, "LAK": 24.3, "HSE06": 24.6}, {"member": "In:Ga:Zn = 2:1:1, cooled at 10 K/ps", "note": "Over 7 values, with a standard error of about 6.5. In 2, the form leaves a lasting rearrangement of the film. In 1, the form relaxes to another structure in HSE06.", "r²SCAN": 31.7, "LAK": 32.2, "HSE06": 32.3}, {"member": "In:Ga:Zn = 3:1:1, cooled at 10 K/ps", "note": "Over 6 values, with a standard error of about 4.4. In 1, the form lies over another that a wider search found at its site. In 1, the form leaves a lasting rearrangement of the film.", "r²SCAN": 33.9, "LAK": 34.5, "HSE06": 34.4}, {"member": "In:Ga:Zn = 4:1:1, cooled at 10 K/ps", "note": "Over 4 values, with a standard error of about 3.2. In 1, the form leaves a lasting rearrangement of the film. In 2, the form lies over another that a wider search found at its site.", "r²SCAN": 23.4, "LAK": 23.7, "HSE06": 24.5}, {"member": "In:Ga:Zn = 10:1:1, cooled at 30 K/ps", "note": "Over 5 values, with a standard error of about 4.1.", "r²SCAN": 23.0, "LAK": 23.4, "HSE06": 23.5}], "agreement": {"margin": 9.2, "all methods": {"on_each_member's_sign": {"agree": 6, "disagree": 0}, "on_each_pair's_order": {"agree": 3, "disagree": 0, "too_close_to_tell": 12}}, "LAK against r²SCAN": {"on_each_member's_sign": {"agree": 6, "disagree": 0}, "on_each_pair's_order": {"agree": 3, "disagree": 0, "too_close_to_tell": 12}, "mean_difference": 0.417, "mean_absolute_difference_as_percent_of_the_mean_size": 1.5, "mean_absolute_difference_in_changes_between_members_as_percent_of_their_mean_size": null}, "HSE06 against r²SCAN": {"on_each_member's_sign": {"agree": 6, "disagree": 0}, "on_each_pair's_order": {"agree": 3, "disagree": 0, "too_close_to_tell": 12}, "mean_difference": 0.65, "mean_absolute_difference_as_percent_of_the_mean_size": 2.4, "mean_absolute_difference_in_changes_between_members_as_percent_of_their_mean_size": null}}}, {"quantity": "the mean over a film of the size of ⁶⁷Zn's C_Q at the nearest metal to an H on metal at charge −1, in MHz", "methods_and_checks": ["Plane-wave PAW DFT in VASP 6.6.1, with the potentials In_d, Ga_d_GW, Zn, O and H, at 450 eV, in a periodic amorphous cell of about 72 metal atoms, made self-consistent at the one k-point (¼, ¼, ¼). Each run begins with a rough one in PBEsol, which in a charged cell gives a BRMIX warning, as it starts from neutral atoms. Every run is a single point at a structure that r²SCAN relaxed in our DFT code, in a cell that a learned potential had quenched. A defect's structure is a minimum from a search about one site. It needn't be the lowest there, nor its charge the stable one. The cell has one defect for about 100 O, and a uniform background cancels any charge. Its O are matched to the perfect film's by the least movement, which also names any vacant site, and a distance from the defect is from the nearest of that site and its H. r²SCAN and LAK are meta-GGAs, and HSE06 is a screened hybrid. A quadrupole coupling, as NMR sees it, is C_Q = eQV_zz/h, where V_zz is the largest principal value in size of the electric field gradient at the nucleus, with the atoms at rest and no spin. η is that tensor's asymmetry, from 0 to 1, and near 1 the sign of C_Q means little. Q is 2.85783 for ²H, −25.58 for ¹⁷O, 772 for ¹¹⁵In, 107 for ⁷¹Ga and 122 for ⁶⁷Zn, in mb (Pyykkö, Mol. Phys. 116, 1328, 2018), the last good to 8%. The cores are frozen, so their polarisation is left out. The atoms described are any H, any hydroxyl's O, the nearest metal to any H on metal and, where electrons are trapped, the nearby metal or pair of metals whose spheres gain most s electrons in r²SCAN. Beside an H, those must also match the metals that hold the electrons in our DFT code. If that leaves no O or no metal, the most changed one is added, which is that within 4 Å whose 1s level the defect moves most, up or down. In, Ga and Zn count as bonded to O within 2.65, 2.35 and 2.5 Å, and to H within 2.45, 2.2 and 2.25, and H to O within 1.3. Against PySCF's r²SCAN with all electrons in 11 small molecules, the gradients at In, Ga and Zn were on average 10 to 12% too small with the usual potentials, and 2 to 4% with semicore ones, which free the next s and p shells. With either they were about 4% too small at O, and 3% too large at H. In four cells of amorphous InGaZnO₄, semicore potentials raised In's by 10%, Ga's by 9% and Zn's by 4%. No value here is corrected for that. In five defects' cells with the usual potentials, a cutoff of 600 eV or four k-points moved an element's in r²SCAN by under 1% on average. No larger cell was tried, and no second code has repeated a film. Against seven measured couplings of Zn, Ga and O in crystalline oxides and hydroxides, r²SCAN's median miss was 20%, which misses our bar of 15%, LAK's 20% and HSE06's 18%. r²SCAN's were 20 to 26% too small at three Ga, 43% at the one Zn, and up to 17% too large at three O. With semicore potentials, which we tried afterwards, its median miss was 18%. We found none at In or H, or in a film. Sites with no such form, which can be most of them, give no value. Two sites that lead to one form count once, and a quantity is over those that have it in all its methods. The methods share their atoms, so they can agree on a difference that is only the sample's scatter."], "members": [{"member": "In:Ga:Zn = 0:1:1, cooled at 10 K/ps", "note": "Over 25 values, with a standard error of about 1.2. In 6, the form leaves a lasting rearrangement of the film. In 25, the form is of a sort that usually isn't the lowest at this charge. In 1, the form relaxes to another structure in HSE06.", "r²SCAN": 22.9, "LAK": 23.4, "HSE06": 23.8}, {"member": "In:Ga:Zn = 1:1:1, cooled at 10 K/ps", "note": "Over 31 values, with a standard error of about 1.2. In 31, the form is of a sort that usually isn't the lowest at this charge. In 9, the form leaves a lasting rearrangement of the film. In 2, the form lies over another that a wider search found at its site.", "r²SCAN": 20.0, "LAK": 20.4, "HSE06": 20.6}, {"member": "In:Ga:Zn = 2:1:1, cooled at 10 K/ps", "note": "Over 10 values, with a standard error of about 2.5. In 10, the form is of a sort that usually isn't the lowest at this charge. In 3, the form leaves a lasting rearrangement of the film."}, {"member": "In:Ga:Zn = 3:1:1, cooled at 10 K/ps", "note": "Over 11 values, with a standard error of about 1.5. In 4, the form leaves a lasting rearrangement of the film. In 11, the form is of a sort that usually isn't the lowest at this charge. In 1, the form lies over another that a wider search found at its site."}, {"member": "In:Ga:Zn = 4:1:1, cooled at 10 K/ps", "note": "Over 10 values, with a standard error of about 2.3. In 10, the form is of a sort that usually isn't the lowest at this charge. In 4, the form leaves a lasting rearrangement of the film."}]}, {"quantity": "the mean over a film of the size of ⁷¹Ga's C_Q at a metal with a share of the trapped electrons at charge −1 (with two electrons trapped on metals), in MHz", "methods_and_checks": ["Plane-wave PAW DFT in VASP 6.6.1, with the potentials In_d, Ga_d_GW, Zn, O and H, at 450 eV, in a periodic amorphous cell of about 72 metal atoms, made self-consistent at the one k-point (¼, ¼, ¼). Each run begins with a rough one in PBEsol, which in a charged cell gives a BRMIX warning, as it starts from neutral atoms. Every run is a single point at a structure that r²SCAN relaxed in our DFT code, in a cell that a learned potential had quenched. A defect's structure is a minimum from a search about one site. It needn't be the lowest there, nor its charge the stable one. The cell has one defect for about 100 O, and a uniform background cancels any charge. Its O are matched to the perfect film's by the least movement, which also names any vacant site, and a distance from the defect is from the nearest of that site and its H. r²SCAN and LAK are meta-GGAs, and HSE06 is a screened hybrid. A quadrupole coupling, as NMR sees it, is C_Q = eQV_zz/h, where V_zz is the largest principal value in size of the electric field gradient at the nucleus, with the atoms at rest and no spin. η is that tensor's asymmetry, from 0 to 1, and near 1 the sign of C_Q means little. Q is 2.85783 for ²H, −25.58 for ¹⁷O, 772 for ¹¹⁵In, 107 for ⁷¹Ga and 122 for ⁶⁷Zn, in mb (Pyykkö, Mol. Phys. 116, 1328, 2018), the last good to 8%. The cores are frozen, so their polarisation is left out. The atoms described are any H, any hydroxyl's O, the nearest metal to any H on metal and, where electrons are trapped, the nearby metal or pair of metals whose spheres gain most s electrons in r²SCAN. Beside an H, those must also match the metals that hold the electrons in our DFT code. If that leaves no O or no metal, the most changed one is added, which is that within 4 Å whose 1s level the defect moves most, up or down. In, Ga and Zn count as bonded to O within 2.65, 2.35 and 2.5 Å, and to H within 2.45, 2.2 and 2.25, and H to O within 1.3. Against PySCF's r²SCAN with all electrons in 11 small molecules, the gradients at In, Ga and Zn were on average 10 to 12% too small with the usual potentials, and 2 to 4% with semicore ones, which free the next s and p shells. With either they were about 4% too small at O, and 3% too large at H. In four cells of amorphous InGaZnO₄, semicore potentials raised In's by 10%, Ga's by 9% and Zn's by 4%. No value here is corrected for that. In five defects' cells with the usual potentials, a cutoff of 600 eV or four k-points moved an element's in r²SCAN by under 1% on average. No larger cell was tried, and no second code has repeated a film. Against seven measured couplings of Zn, Ga and O in crystalline oxides and hydroxides, r²SCAN's median miss was 20%, which misses our bar of 15%, LAK's 20% and HSE06's 18%. r²SCAN's were 20 to 26% too small at three Ga, 43% at the one Zn, and up to 17% too large at three O. With semicore potentials, which we tried afterwards, its median miss was 18%. We found none at In or H, or in a film. Sites with no such form, which can be most of them, give no value. Two sites that lead to one form count once, and a quantity is over those that have it in all its methods. The methods share their atoms, so they can agree on a difference that is only the sample's scatter."], "members": [{"member": "In:Ga:Zn = 0:1:1, cooled at 10 K/ps", "note": "Over 38 values, with a standard error of about 1.2. In 23, the form leaves a lasting rearrangement of the film. In 38, the form is of a sort that in HSE06 is almost never as stable as charge +1, except in Ga-rich films with no In. In 1, the form is shallow in r²SCAN, and may ionise in a larger cell. In 5, the form lies over another that a wider search found at its site.", "r²SCAN": 26.1, "LAK": 27.2, "HSE06": 27.3}, {"member": "In:Ga:Zn = 1:1:1, cooled at 10 K/ps", "note": "Over 18 values, with a standard error of about 1.6. In 5, the form lies over another that a wider search found at its site. In 18, the form is of a sort that in HSE06 is almost never as stable as charge +1, except in Ga-rich films with no In. In 9, the form leaves a lasting rearrangement of the film. In 5, the form is shallow in r²SCAN, and may ionise in a larger cell.", "r²SCAN": 19.6, "LAK": 20.8, "HSE06": 20.6}, {"member": "In:Ga:Zn = 2:1:1, cooled at 10 K/ps", "note": "Over 5 values, with a standard error of about 3.8. In 2, the form is shallow in r²SCAN, and may ionise in a larger cell. In 3, the form leaves a lasting rearrangement of the film. In 5, the form is of a sort that in HSE06 is almost never as stable as charge +1, except in Ga-rich films with no In. In 1, the form lies over another that a wider search found at its site. In 1, the form relaxes to another structure in HSE06.", "r²SCAN": 20.0, "LAK": 21.1, "HSE06": 20.8}, {"member": "In:Ga:Zn = 3:1:1, cooled at 10 K/ps", "note": "Over 9 values, with a standard error of about 3.3. In 9, the form is of a sort that in HSE06 is almost never as stable as charge +1, except in Ga-rich films with no In. In 5, the form is shallow in r²SCAN, and may ionise in a larger cell. In 6, the form leaves a lasting rearrangement of the film. In 4, the form lies over another that a wider search found at its site.", "r²SCAN": 22.1, "LAK": 23.0, "HSE06": 23.3}], "agreement": {"margin": 5.4, "all methods": {"on_each_member's_sign": {"agree": 4, "disagree": 0}, "on_each_pair's_order": {"agree": 2, "disagree": 0, "too_close_to_tell": 4}}, "LAK against r²SCAN": {"on_each_member's_sign": {"agree": 4, "disagree": 0}, "on_each_pair's_order": {"agree": 2, "disagree": 0, "too_close_to_tell": 4}, "mean_difference": 1.07, "mean_absolute_difference_as_percent_of_the_mean_size": 4.9, "mean_absolute_difference_in_changes_between_members_as_percent_of_their_mean_size": null}, "HSE06 against r²SCAN": {"on_each_member's_sign": {"agree": 4, "disagree": 0}, "on_each_pair's_order": {"agree": 2, "disagree": 0, "too_close_to_tell": 4}, "mean_difference": 1.05, "mean_absolute_difference_as_percent_of_the_mean_size": 4.8, "mean_absolute_difference_in_changes_between_members_as_percent_of_their_mean_size": null}}}, {"quantity": "the mean over a film of the size of ⁷¹Ga's C_Q at the most changed metal within 4 Å at charge +1, in MHz", "methods_and_checks": ["Plane-wave PAW DFT in VASP 6.6.1, with the potentials In_d, Ga_d_GW, Zn, O and H, at 450 eV, in a periodic amorphous cell of about 72 metal atoms, made self-consistent at the one k-point (¼, ¼, ¼). Each run begins with a rough one in PBEsol, which in a charged cell gives a BRMIX warning, as it starts from neutral atoms. Every run is a single point at a structure that r²SCAN relaxed in our DFT code, in a cell that a learned potential had quenched. A defect's structure is a minimum from a search about one site. It needn't be the lowest there, nor its charge the stable one. The cell has one defect for about 100 O, and a uniform background cancels any charge. Its O are matched to the perfect film's by the least movement, which also names any vacant site, and a distance from the defect is from the nearest of that site and its H. r²SCAN and LAK are meta-GGAs, and HSE06 is a screened hybrid. A quadrupole coupling, as NMR sees it, is C_Q = eQV_zz/h, where V_zz is the largest principal value in size of the electric field gradient at the nucleus, with the atoms at rest and no spin. η is that tensor's asymmetry, from 0 to 1, and near 1 the sign of C_Q means little. Q is 2.85783 for ²H, −25.58 for ¹⁷O, 772 for ¹¹⁵In, 107 for ⁷¹Ga and 122 for ⁶⁷Zn, in mb (Pyykkö, Mol. Phys. 116, 1328, 2018), the last good to 8%. The cores are frozen, so their polarisation is left out. The atoms described are any H, any hydroxyl's O, the nearest metal to any H on metal and, where electrons are trapped, the nearby metal or pair of metals whose spheres gain most s electrons in r²SCAN. Beside an H, those must also match the metals that hold the electrons in our DFT code. If that leaves no O or no metal, the most changed one is added, which is that within 4 Å whose 1s level the defect moves most, up or down. In, Ga and Zn count as bonded to O within 2.65, 2.35 and 2.5 Å, and to H within 2.45, 2.2 and 2.25, and H to O within 1.3. Against PySCF's r²SCAN with all electrons in 11 small molecules, the gradients at In, Ga and Zn were on average 10 to 12% too small with the usual potentials, and 2 to 4% with semicore ones, which free the next s and p shells. With either they were about 4% too small at O, and 3% too large at H. In four cells of amorphous InGaZnO₄, semicore potentials raised In's by 10%, Ga's by 9% and Zn's by 4%. No value here is corrected for that. In five defects' cells with the usual potentials, a cutoff of 600 eV or four k-points moved an element's in r²SCAN by under 1% on average. No larger cell was tried, and no second code has repeated a film. Against seven measured couplings of Zn, Ga and O in crystalline oxides and hydroxides, r²SCAN's median miss was 20%, which misses our bar of 15%, LAK's 20% and HSE06's 18%. r²SCAN's were 20 to 26% too small at three Ga, 43% at the one Zn, and up to 17% too large at three O. With semicore potentials, which we tried afterwards, its median miss was 18%. We found none at In or H, or in a film. Sites with no such form, which can be most of them, give no value. Two sites that lead to one form count once, and a quantity is over those that have it in all its methods. The methods share their atoms, so they can agree on a difference that is only the sample's scatter."], "members": [{"member": "In:Ga:Zn = 0:1:1, cooled at 10 K/ps", "note": "Over 18 values, with a standard error of about 1.6. In 7, the form leaves a lasting rearrangement of the film.", "r²SCAN": 16.0, "LAK": 16.2, "HSE06": 16.8}, {"member": "In:Ga:Zn = 1:1:1, cooled at 10 K/ps", "note": "Over 26 values, with a standard error of about 1.0. In 8, the form leaves a lasting rearrangement of the film. In 4, the form lies over another that a wider search found at its site.", "r²SCAN": 17.2}, {"member": "In:Ga:Zn = 2:1:1, cooled at 10 K/ps", "note": "Over 7 values, with a standard error of about 1.5. In 1, the form leaves a lasting rearrangement of the film. In 1, the form lies over another that a wider search found at its site.", "r²SCAN": 19.4, "LAK": 19.6, "HSE06": 20.2}, {"member": "In:Ga:Zn = 3:1:1, cooled at 10 K/ps", "note": "Over 4 values, with a standard error of about 2.2. In 1, the form lies over another that a wider search found at its site.", "r²SCAN": 20.8, "LAK": 21.0, "HSE06": 21.7}, {"member": "In:Ga:Zn = 4:1:1, cooled at 10 K/ps", "note": "Over 4 values, with a standard error of about 2.2. In 1, the form leaves a lasting rearrangement of the film. In 1, the form relaxes to another structure in HSE06.", "r²SCAN": 22.3, "LAK": 22.4, "HSE06": 23.1}]}, {"quantity": "the mean over a film of the size of ⁷¹Ga's C_Q at the nearest metal to an H on metal at charge −1, in MHz", "methods_and_checks": ["Plane-wave PAW DFT in VASP 6.6.1, with the potentials In_d, Ga_d_GW, Zn, O and H, at 450 eV, in a periodic amorphous cell of about 72 metal atoms, made self-consistent at the one k-point (¼, ¼, ¼). Each run begins with a rough one in PBEsol, which in a charged cell gives a BRMIX warning, as it starts from neutral atoms. Every run is a single point at a structure that r²SCAN relaxed in our DFT code, in a cell that a learned potential had quenched. A defect's structure is a minimum from a search about one site. It needn't be the lowest there, nor its charge the stable one. The cell has one defect for about 100 O, and a uniform background cancels any charge. Its O are matched to the perfect film's by the least movement, which also names any vacant site, and a distance from the defect is from the nearest of that site and its H. r²SCAN and LAK are meta-GGAs, and HSE06 is a screened hybrid. A quadrupole coupling, as NMR sees it, is C_Q = eQV_zz/h, where V_zz is the largest principal value in size of the electric field gradient at the nucleus, with the atoms at rest and no spin. η is that tensor's asymmetry, from 0 to 1, and near 1 the sign of C_Q means little. Q is 2.85783 for ²H, −25.58 for ¹⁷O, 772 for ¹¹⁵In, 107 for ⁷¹Ga and 122 for ⁶⁷Zn, in mb (Pyykkö, Mol. Phys. 116, 1328, 2018), the last good to 8%. The cores are frozen, so their polarisation is left out. The atoms described are any H, any hydroxyl's O, the nearest metal to any H on metal and, where electrons are trapped, the nearby metal or pair of metals whose spheres gain most s electrons in r²SCAN. Beside an H, those must also match the metals that hold the electrons in our DFT code. If that leaves no O or no metal, the most changed one is added, which is that within 4 Å whose 1s level the defect moves most, up or down. In, Ga and Zn count as bonded to O within 2.65, 2.35 and 2.5 Å, and to H within 2.45, 2.2 and 2.25, and H to O within 1.3. Against PySCF's r²SCAN with all electrons in 11 small molecules, the gradients at In, Ga and Zn were on average 10 to 12% too small with the usual potentials, and 2 to 4% with semicore ones, which free the next s and p shells. With either they were about 4% too small at O, and 3% too large at H. In four cells of amorphous InGaZnO₄, semicore potentials raised In's by 10%, Ga's by 9% and Zn's by 4%. No value here is corrected for that. In five defects' cells with the usual potentials, a cutoff of 600 eV or four k-points moved an element's in r²SCAN by under 1% on average. No larger cell was tried, and no second code has repeated a film. Against seven measured couplings of Zn, Ga and O in crystalline oxides and hydroxides, r²SCAN's median miss was 20%, which misses our bar of 15%, LAK's 20% and HSE06's 18%. r²SCAN's were 20 to 26% too small at three Ga, 43% at the one Zn, and up to 17% too large at three O. With semicore potentials, which we tried afterwards, its median miss was 18%. We found none at In or H, or in a film. Sites with no such form, which can be most of them, give no value. Two sites that lead to one form count once, and a quantity is over those that have it in all its methods. The methods share their atoms, so they can agree on a difference that is only the sample's scatter."], "members": [{"member": "In:Ga:Zn = 0:1:1, cooled at 10 K/ps", "note": "Over 9 values, with a standard error of about 3.3. In 9, the form is of a sort that usually isn't the lowest at this charge. In 3, the form leaves a lasting rearrangement of the film. In 2, the form lies over another that a wider search found at its site.", "r²SCAN": 26.0, "LAK": 26.2, "HSE06": 26.8}, {"member": "In:Ga:Zn = 1:1:1, cooled at 10 K/ps", "note": "Over 18 values, with a standard error of about 2.2. In 18, the form is of a sort that usually isn't the lowest at this charge. In 3, the form relaxes to another structure in HSE06. In 5, the form leaves a lasting rearrangement of the film. In 2, the form lies over another that a wider search found at its site.", "r²SCAN": 19.4, "LAK": 19.4, "HSE06": 19.9}, {"member": "In:Ga:Zn = 2:1:1, cooled at 10 K/ps", "note": "Over 8 values, with a standard error of about 3.4. In 8, the form is of a sort that usually isn't the lowest at this charge. In 2, the form leaves a lasting rearrangement of the film."}]}, {"quantity": "the mean over a film of the size of ¹¹⁵In's C_Q at a metal with a share of the trapped electrons at charge −1 (with two electrons trapped on metals), in MHz", "methods_and_checks": ["Plane-wave PAW DFT in VASP 6.6.1, with the potentials In_d, Ga_d_GW, Zn, O and H, at 450 eV, in a periodic amorphous cell of about 72 metal atoms, made self-consistent at the one k-point (¼, ¼, ¼). Each run begins with a rough one in PBEsol, which in a charged cell gives a BRMIX warning, as it starts from neutral atoms. Every run is a single point at a structure that r²SCAN relaxed in our DFT code, in a cell that a learned potential had quenched. A defect's structure is a minimum from a search about one site. It needn't be the lowest there, nor its charge the stable one. The cell has one defect for about 100 O, and a uniform background cancels any charge. Its O are matched to the perfect film's by the least movement, which also names any vacant site, and a distance from the defect is from the nearest of that site and its H. r²SCAN and LAK are meta-GGAs, and HSE06 is a screened hybrid. A quadrupole coupling, as NMR sees it, is C_Q = eQV_zz/h, where V_zz is the largest principal value in size of the electric field gradient at the nucleus, with the atoms at rest and no spin. η is that tensor's asymmetry, from 0 to 1, and near 1 the sign of C_Q means little. Q is 2.85783 for ²H, −25.58 for ¹⁷O, 772 for ¹¹⁵In, 107 for ⁷¹Ga and 122 for ⁶⁷Zn, in mb (Pyykkö, Mol. Phys. 116, 1328, 2018), the last good to 8%. The cores are frozen, so their polarisation is left out. The atoms described are any H, any hydroxyl's O, the nearest metal to any H on metal and, where electrons are trapped, the nearby metal or pair of metals whose spheres gain most s electrons in r²SCAN. Beside an H, those must also match the metals that hold the electrons in our DFT code. If that leaves no O or no metal, the most changed one is added, which is that within 4 Å whose 1s level the defect moves most, up or down. In, Ga and Zn count as bonded to O within 2.65, 2.35 and 2.5 Å, and to H within 2.45, 2.2 and 2.25, and H to O within 1.3. Against PySCF's r²SCAN with all electrons in 11 small molecules, the gradients at In, Ga and Zn were on average 10 to 12% too small with the usual potentials, and 2 to 4% with semicore ones, which free the next s and p shells. With either they were about 4% too small at O, and 3% too large at H. In four cells of amorphous InGaZnO₄, semicore potentials raised In's by 10%, Ga's by 9% and Zn's by 4%. No value here is corrected for that. In five defects' cells with the usual potentials, a cutoff of 600 eV or four k-points moved an element's in r²SCAN by under 1% on average. No larger cell was tried, and no second code has repeated a film. Against seven measured couplings of Zn, Ga and O in crystalline oxides and hydroxides, r²SCAN's median miss was 20%, which misses our bar of 15%, LAK's 20% and HSE06's 18%. r²SCAN's were 20 to 26% too small at three Ga, 43% at the one Zn, and up to 17% too large at three O. With semicore potentials, which we tried afterwards, its median miss was 18%. We found none at In or H, or in a film. Sites with no such form, which can be most of them, give no value. Two sites that lead to one form count once, and a quantity is over those that have it in all its methods. The methods share their atoms, so they can agree on a difference that is only the sample's scatter."], "members": [{"member": "In:Ga:Zn = 1:1:1, cooled at 10 K/ps", "note": "Over 68 values, with a standard error of about 10. In 32, the form is shallow in r²SCAN, and may ionise in a larger cell. In 48, the form leaves a lasting rearrangement of the film. In 15, the form lies over another that a wider search found at its site. In 68, the form is of a sort that in HSE06 is almost never as stable as charge +1, except in Ga-rich films with no In. In 6, the form relaxes to another structure in HSE06.", "LAK": 277.0, "HSE06": 287.0}, {"member": "In:Ga:Zn = 2:1:1, cooled at 10 K/ps", "note": "Over 45 values, with a standard error of about 14. In 29, the form is shallow in r²SCAN, and may ionise in a larger cell. In 24, the form leaves a lasting rearrangement of the film. In 45, the form is of a sort that in HSE06 is almost never as stable as charge +1, except in Ga-rich films with no In. In 7, the form lies over another that a wider search found at its site. In 7, the form relaxes to another structure in HSE06.", "r²SCAN": 266.0, "LAK": 276.0, "HSE06": 285.0}, {"member": "In:Ga:Zn = 3:1:1, cooled at 10 K/ps", "note": "Over 38 values, with a standard error of about 16. In 38, the form is of a sort that in HSE06 is almost never as stable as charge +1, except in Ga-rich films with no In. In 20, the form is shallow in r²SCAN, and may ionise in a larger cell. In 22, the form leaves a lasting rearrangement of the film. In 11, the form lies over another that a wider search found at its site. In 1, the form relaxes to another structure in HSE06.", "LAK": 281.0, "HSE06": 290.0}, {"member": "In:Ga:Zn = 4:1:1, cooled at 10 K/ps", "note": "Over 46 values, with a standard error of about 12. In 18, the form is shallow in r²SCAN, and may ionise in a larger cell. In 46, the form is of a sort that in HSE06 is almost never as stable as charge +1, except in Ga-rich films with no In. In 28, the form leaves a lasting rearrangement of the film. In 7, the form lies over another that a wider search found at its site. In 6, the form relaxes to another structure in HSE06.", "r²SCAN": 260.0, "LAK": 268.0, "HSE06": 276.0}, {"member": "In:Ga:Zn = 10:1:1, cooled at 30 K/ps", "note": "Over 43 values, with a standard error of about 14. In 31, the form is shallow in r²SCAN, and may ionise in a larger cell. In 43, the form is of a sort that in HSE06 is almost never as stable as charge +1, except in Ga-rich films with no In. In 24, the form leaves a lasting rearrangement of the film. In 2, the form relaxes to another structure in HSE06. In 7, the form lies over another that a wider search found at its site.", "r²SCAN": 236.0, "LAK": 246.0, "HSE06": 253.0}]}, {"quantity": "the mean over a film of the size of ¹¹⁵In's C_Q at the most changed metal within 4 Å at charge +1, in MHz", "methods_and_checks": ["Plane-wave PAW DFT in VASP 6.6.1, with the potentials In_d, Ga_d_GW, Zn, O and H, at 450 eV, in a periodic amorphous cell of about 72 metal atoms, made self-consistent at the one k-point (¼, ¼, ¼). Each run begins with a rough one in PBEsol, which in a charged cell gives a BRMIX warning, as it starts from neutral atoms. Every run is a single point at a structure that r²SCAN relaxed in our DFT code, in a cell that a learned potential had quenched. A defect's structure is a minimum from a search about one site. It needn't be the lowest there, nor its charge the stable one. The cell has one defect for about 100 O, and a uniform background cancels any charge. Its O are matched to the perfect film's by the least movement, which also names any vacant site, and a distance from the defect is from the nearest of that site and its H. r²SCAN and LAK are meta-GGAs, and HSE06 is a screened hybrid. A quadrupole coupling, as NMR sees it, is C_Q = eQV_zz/h, where V_zz is the largest principal value in size of the electric field gradient at the nucleus, with the atoms at rest and no spin. η is that tensor's asymmetry, from 0 to 1, and near 1 the sign of C_Q means little. Q is 2.85783 for ²H, −25.58 for ¹⁷O, 772 for ¹¹⁵In, 107 for ⁷¹Ga and 122 for ⁶⁷Zn, in mb (Pyykkö, Mol. Phys. 116, 1328, 2018), the last good to 8%. The cores are frozen, so their polarisation is left out. The atoms described are any H, any hydroxyl's O, the nearest metal to any H on metal and, where electrons are trapped, the nearby metal or pair of metals whose spheres gain most s electrons in r²SCAN. Beside an H, those must also match the metals that hold the electrons in our DFT code. If that leaves no O or no metal, the most changed one is added, which is that within 4 Å whose 1s level the defect moves most, up or down. In, Ga and Zn count as bonded to O within 2.65, 2.35 and 2.5 Å, and to H within 2.45, 2.2 and 2.25, and H to O within 1.3. Against PySCF's r²SCAN with all electrons in 11 small molecules, the gradients at In, Ga and Zn were on average 10 to 12% too small with the usual potentials, and 2 to 4% with semicore ones, which free the next s and p shells. With either they were about 4% too small at O, and 3% too large at H. In four cells of amorphous InGaZnO₄, semicore potentials raised In's by 10%, Ga's by 9% and Zn's by 4%. No value here is corrected for that. In five defects' cells with the usual potentials, a cutoff of 600 eV or four k-points moved an element's in r²SCAN by under 1% on average. No larger cell was tried, and no second code has repeated a film. Against seven measured couplings of Zn, Ga and O in crystalline oxides and hydroxides, r²SCAN's median miss was 20%, which misses our bar of 15%, LAK's 20% and HSE06's 18%. r²SCAN's were 20 to 26% too small at three Ga, 43% at the one Zn, and up to 17% too large at three O. With semicore potentials, which we tried afterwards, its median miss was 18%. We found none at In or H, or in a film. Sites with no such form, which can be most of them, give no value. Two sites that lead to one form count once, and a quantity is over those that have it in all its methods. The methods share their atoms, so they can agree on a difference that is only the sample's scatter."], "members": [{"member": "In:Ga:Zn = 1:1:1, cooled at 10 K/ps", "note": "Over 13 values, with a standard error of about 21. In 4, the form leaves a lasting rearrangement of the film. In 1, the form lies over another that a wider search found at its site.", "r²SCAN": 226.0, "LAK": 224.0}, {"member": "In:Ga:Zn = 2:1:1, cooled at 10 K/ps", "note": "Over 19 values, with a standard error of about 18. In 4, the form leaves a lasting rearrangement of the film. In 3, the form lies over another that a wider search found at its site.", "r²SCAN": 245.0, "LAK": 243.0, "HSE06": 258.0}, {"member": "In:Ga:Zn = 3:1:1, cooled at 10 K/ps", "note": "Over 22 values, with a standard error of about 14. In 4, the form leaves a lasting rearrangement of the film. In 1, the form lies over another that a wider search found at its site. In 1, the form relaxes to another structure in HSE06.", "r²SCAN": 226.0, "LAK": 224.0, "HSE06": 238.0}, {"member": "In:Ga:Zn = 4:1:1, cooled at 10 K/ps", "note": "Over 22 values, with a standard error of about 15. In 6, the form leaves a lasting rearrangement of the film. In 2, the form relaxes to another structure in HSE06. In 4, the form lies over another that a wider search found at its site.", "r²SCAN": 213.0, "LAK": 211.0, "HSE06": 224.0}, {"member": "In:Ga:Zn = 10:1:1, cooled at 30 K/ps", "note": "Over 22 values, with a standard error of about 14. In 10, the form leaves a lasting rearrangement of the film. In 3, the form relaxes to another structure in HSE06. In 4, the form lies over another that a wider search found at its site.", "r²SCAN": 183.0, "LAK": 181.0, "HSE06": 193.0}]}, {"quantity": "the mean over a film of the size of ¹¹⁵In's C_Q at the nearest metal to an H on metal at charge −1, in MHz", "methods_and_checks": ["Plane-wave PAW DFT in VASP 6.6.1, with the potentials In_d, Ga_d_GW, Zn, O and H, at 450 eV, in a periodic amorphous cell of about 72 metal atoms, made self-consistent at the one k-point (¼, ¼, ¼). Each run begins with a rough one in PBEsol, which in a charged cell gives a BRMIX warning, as it starts from neutral atoms. Every run is a single point at a structure that r²SCAN relaxed in our DFT code, in a cell that a learned potential had quenched. A defect's structure is a minimum from a search about one site. It needn't be the lowest there, nor its charge the stable one. The cell has one defect for about 100 O, and a uniform background cancels any charge. Its O are matched to the perfect film's by the least movement, which also names any vacant site, and a distance from the defect is from the nearest of that site and its H. r²SCAN and LAK are meta-GGAs, and HSE06 is a screened hybrid. A quadrupole coupling, as NMR sees it, is C_Q = eQV_zz/h, where V_zz is the largest principal value in size of the electric field gradient at the nucleus, with the atoms at rest and no spin. η is that tensor's asymmetry, from 0 to 1, and near 1 the sign of C_Q means little. Q is 2.85783 for ²H, −25.58 for ¹⁷O, 772 for ¹¹⁵In, 107 for ⁷¹Ga and 122 for ⁶⁷Zn, in mb (Pyykkö, Mol. Phys. 116, 1328, 2018), the last good to 8%. The cores are frozen, so their polarisation is left out. The atoms described are any H, any hydroxyl's O, the nearest metal to any H on metal and, where electrons are trapped, the nearby metal or pair of metals whose spheres gain most s electrons in r²SCAN. Beside an H, those must also match the metals that hold the electrons in our DFT code. If that leaves no O or no metal, the most changed one is added, which is that within 4 Å whose 1s level the defect moves most, up or down. In, Ga and Zn count as bonded to O within 2.65, 2.35 and 2.5 Å, and to H within 2.45, 2.2 and 2.25, and H to O within 1.3. Against PySCF's r²SCAN with all electrons in 11 small molecules, the gradients at In, Ga and Zn were on average 10 to 12% too small with the usual potentials, and 2 to 4% with semicore ones, which free the next s and p shells. With either they were about 4% too small at O, and 3% too large at H. In four cells of amorphous InGaZnO₄, semicore potentials raised In's by 10%, Ga's by 9% and Zn's by 4%. No value here is corrected for that. In five defects' cells with the usual potentials, a cutoff of 600 eV or four k-points moved an element's in r²SCAN by under 1% on average. No larger cell was tried, and no second code has repeated a film. Against seven measured couplings of Zn, Ga and O in crystalline oxides and hydroxides, r²SCAN's median miss was 20%, which misses our bar of 15%, LAK's 20% and HSE06's 18%. r²SCAN's were 20 to 26% too small at three Ga, 43% at the one Zn, and up to 17% too large at three O. With semicore potentials, which we tried afterwards, its median miss was 18%. We found none at In or H, or in a film. Sites with no such form, which can be most of them, give no value. Two sites that lead to one form count once, and a quantity is over those that have it in all its methods. The methods share their atoms, so they can agree on a difference that is only the sample's scatter."], "members": [{"member": "In:Ga:Zn = 1:1:1, cooled at 10 K/ps", "note": "Over 17 values, with a standard error of about 22. In 1, the form lies over another that a wider search found at its site. In 17, the form is of a sort that usually isn't the lowest at this charge. In 8, the form leaves a lasting rearrangement of the film."}, {"member": "In:Ga:Zn = 2:1:1, cooled at 10 K/ps", "note": "Over 14 values, with a standard error of about 22. In 4, the form leaves a lasting rearrangement of the film. In 14, the form is of a sort that usually isn't the lowest at this charge. In 1, the form relaxes to another structure in HSE06."}, {"member": "In:Ga:Zn = 3:1:1, cooled at 10 K/ps", "note": "Over 18 values, with a standard error of about 19. In 8, the form leaves a lasting rearrangement of the film. In 18, the form is of a sort that usually isn't the lowest at this charge. In 1, the form relaxes to another structure in HSE06."}, {"member": "In:Ga:Zn = 4:1:1, cooled at 10 K/ps", "note": "Over 15 values, with a standard error of about 17. In 15, the form is of a sort that usually isn't the lowest at this charge. In 2, the form relaxes to another structure in HSE06. In 3, the form leaves a lasting rearrangement of the film.", "r²SCAN": 254.0, "LAK": 253.0, "HSE06": 267.0}, {"member": "In:Ga:Zn = 10:1:1, cooled at 30 K/ps", "note": "Over 24 values, with a standard error of about 12. In 24, the form is of a sort that usually isn't the lowest at this charge. In 7, the form leaves a lasting rearrangement of the film. In 2, the form relaxes to another structure in HSE06. In 1, the form lies over another that a wider search found at its site.", "r²SCAN": 259.0, "LAK": 257.0}]}]}